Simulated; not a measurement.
{"material": "amorphous SiO₂/largely crystalline HfO₂ with an oxide layer of 75% In and 25% Ta", "family": "dipole layers between amorphous silica and largely crystalline hafnia", "design": {"dopant": "Ta", "codopant": "In", "share": 75}, "added_cations_1e14_per_cm2": {"In": 5.44, "Ta": 1.81}, "method": "Learned potentials made this structure. NEP89 quenched the two films, and PET-MAD relaxed them, and then, with every mass set to 25 u, melted the middle of the stack at 5000 K, held it at 3200 K for 4.5 ps, cooled it to 1400 K in 9 ps and then to 100 K, and relaxed it. r²SCAN at 500 eV (PAW, Γ point, dipole correction) then relaxed it for up to 12 steps, towards 0.12 eV/Å. Atoms tagged 0 stayed where the potentials put them, and those tagged 2 moved as one body. The undoped stacks' and crystalline oxides' values were calculated beforehand in the DFT code, with the same PAW files. A threshold shift is the vacuum step of a blank, which is the same stack with a layer of HfO₂, less this stack's.", "check_against_measurements": "This method missed its check: for six elements, differences between mean shifts were 0.32 V off, where 0.25 was allowed and predicting no change gives 0.44. That supports a large change's direction, and not its size. The other quantities are unchecked. No measured shift was compared for In.", "limits": "There is no silicon channel, gate metal or fixed charge, and the layer was put at the interface by hand. The potentials have no explicit long-range electrostatics. PET-MAD's energies favour large dipoles more than r²SCAN's do, so it probably exaggerates differences between layers. The slab's free faces can set its gap. The melt's height is fixed by an assumed volume for each oxide, which the added thickness mostly repeats.", "note": "This is one small glass. Its step scatters from glass to glass by 0.6 to 1.2 V, depending on the layer, so only the mean of many is a prediction. A state's shares are as the DFT code divides it among the atoms, and another division would give other shares.", "zero_of_the_shifts": "The blank only adds HfO₂ to HfO₂, which should shift nothing, yet its vacuum step lies 0.26 ± 0.05 V from that of the stack with no layer, for an unknown cause. So the zero of these shifts is unsure by about that much, and those from the blank were mostly more negative than the measured ones. This layer's mean shift is negative from the blank and positive from the stack with no layer, so the calculation doesn't show which way it moves a threshold.", "threshold_shift_of_all_cells_V": {"mean": -0.159, "standard_error": 0.066, "cells": 127, "mean_from_the_stack_with_no_layer": 0.106}, "r2SCAN": {"vacuum_step_hafnia_less_silica_eV": -1.872, "slab_gap_eV": 3.442, "highest_filled_state_shares": {"O": 0.95, "Si": 0.02, "Hf": 0.01, "In": 0.01, "Ta": 0.0}, "lowest_empty_state_shares": {"O": 0.54, "Si": 0.04, "Hf": 0.04, "In": 0.36, "Ta": 0.02}, "threshold_shift_V": 0.577, "largest_force_left_eV_per_angstrom": 0.133, "dopants": {"In": {"effective_coordination_number": 4.38, "oxygen_bond_angstrom": 2.103, "share_of_its_oxygens_on_Si": 0.5, "share_of_its_oxygens_on_Hf": 0.5}, "Ta": {"effective_coordination_number": 4.92, "oxygen_bond_angstrom": 1.947, "share_of_its_oxygens_on_Si": 0.1, "share_of_its_oxygens_on_Hf": 0.7}}, "Si_O_Si_bridges": 40, "oxygens_on_one_Si": 16, "O_O_bonds": 0}, "structure_from_the_learned_potentials": {"cell_angstrom": [10.5, 10.5, 29.0], "elements": "O O Si O O O O Si O O O Si O O O Si O Si Si O O O O O O O Si O Si Si O O O Si O O Si O Si O Si O O O O Si O O Si O Si O O O O Si O O Si O O Si Si O O Si Si O Si Si O O O O Hf O O O O O O O O O Hf Hf O Hf Hf O O Hf O Hf O O O Hf O Hf Hf O O O O O O Hf Hf O O O Hf Hf O O Hf O Hf O O Hf O O O Hf O O O O Hf Hf O Hf O O O Hf O O O O Hf Hf O O In Ta O O O In O In O O O O O O In O Ta In O In", "tags": "1000100110000110010010110010011010101111100110011111001110000100111100112212111222122212111221121121212122212211121212112222122111122211211121211111111111111111111111", "positions_angstrom": [[6.23, 8.36, 9.832], [10.329, 9.98, 5.401], [3.38, 1.358, 6.104], [6.757, 5.049, 8.298], [0.956, 9.526, 9.722], [6.169, 8.656, 5.601], [4.841, 9.188, 7.783], [2.494, 10.061, 13.394], [5.339, 5.581, 10.594], [3.032, 5.545, 5.176], [8.821, 7.913, 5.477], [7.364, 7.682, 6.144], [7.902, 3.769, 6.329], [8.765, 7.524, 10.438], [10.042, 2.013, 10.697], [0.332, 0.782, 6.22], [10.494, 8.426, 7.509], [3.95, 2.177, 9.167], [10.331, 9.633, 8.599], [9.469, 2.91, 8.325], [7.435, 1.998, 10.013], [4.723, 3.605, 8.925], [4.664, 6.551, 8.449], [5.021, 1.286, 10.048], [10.488, 4.592, 6.621], [1.016, 7.548, 5.21], [8.846, 2.738, 9.816], [3.54, 8.05, 5.838], [9.413, 3.357, 6.765], [4.773, 8.107, 9.028], [2.878, 2.175, 16.234], [0.295, 0.471, 7.823], [6.574, 1.069, 12.381], [10.304, 8.426, 5.879], [2.761, 8.535, 13.924], [1.853, 0.997, 5.784], [9.456, 7.413, 14.58], [9.833, 5.719, 12.097], [2.605, 2.669, 17.792], [7.178, 5.294, 12.47], [6.161, 1.856, 11.047], [9.912, 2.078, 5.897], [6.963, 6.157, 5.841], [5.666, 3.295, 11.759], [0.968, 4.777, 9.152], [3.625, 4.202, 5.942], [1.872, 6.428, 7.342], [2.447, 9.852, 11.782], [7.798, 8.308, 9.294], [3.399, 8.307, 9.929], [5.299, 5.138, 9.038], [9.236, 8.611, 15.718], [3.558, 1.579, 7.711], [3.666, 2.724, 5.253], [0.337, 6.709, 15.013], [2.004, 8.766, 10.671], [1.199, 0.468, 13.82], [4.324, 0.111, 5.637], [2.386, 6.914, 5.858], [5.187, 4.408, 6.31], [7.48, 7.823, 7.744], [9.902, 7.293, 11.64], [4.714, 9.126, 6.182], [2.556, 3.998, 7.166], [0.984, 7.588, 11.269], [8.63, 4.638, 12.042], [5.635, 4.896, 12.0], [8.768, 9.64, 9.108], [6.7, 4.818, 6.687], [1.29, 4.928, 7.577], [8.627, 4.214, 10.478], [9.53, 8.067, 13.049], [6.438, 5.689, 23.76], [1.188, 8.443, 21.999], [1.162, 5.483, 16.323], [1.179, 5.715, 21.808], [8.322, 6.327, 14.772], [8.777, 3.332, 12.99], [2.122, 4.262, 17.891], [4.692, 8.445, 21.987], [4.69, 0.47, 21.802], [6.438, 0.439, 23.755], [5.297, 4.448, 17.948], [2.935, 5.69, 23.754], [9.94, 9.563, 22.297], [8.186, 1.726, 23.392], [3.074, 4.489, 20.235], [8.187, 6.975, 23.389], [1.004, 0.25, 19.563], [6.524, 1.724, 19.104], [2.789, 6.949, 19.495], [4.688, 1.728, 23.386], [4.686, 3.193, 21.997], [4.738, 0.625, 19.662], [7.94, 1.871, 16.705], [9.938, 8.128, 23.824], [5.204, 7.111, 15.32], [8.153, 0.468, 19.675], [6.436, 8.13, 23.811], [4.759, 5.662, 19.595], [4.687, 6.98, 23.381], [10.074, 0.626, 16.758], [6.435, 2.88, 23.821], [6.574, 3.674, 15.4], [1.184, 3.191, 21.996], [9.935, 5.686, 23.76], [8.194, 8.44, 21.999], [8.372, 10.49, 15.934], [9.933, 4.31, 22.289], [9.934, 2.878, 23.817], [6.427, 4.424, 20.21], [0.416, 6.348, 18.027], [6.484, 8.274, 18.71], [2.934, 4.311, 22.289], [9.837, 9.726, 20.148], [2.941, 8.129, 23.81], [3.169, 8.331, 17.97], [9.941, 0.437, 23.768], [9.798, 2.439, 17.432], [9.976, 4.789, 20.14], [2.935, 2.879, 23.816], [2.941, 9.562, 22.285], [8.193, 0.464, 21.811], [4.689, 5.715, 21.804], [3.757, 0.536, 13.937], [1.186, 1.726, 23.388], [2.942, 0.438, 23.753], [1.187, 9.178, 18.277], [6.281, 10.26, 15.436], [8.225, 7.087, 18.393], [8.089, 5.439, 19.628], [6.438, 4.311, 22.291], [8.184, 3.186, 21.997], [1.184, 6.977, 23.388], [6.413, 6.891, 20.102], [1.144, 3.054, 12.708], [8.185, 5.714, 21.807], [1.422, 5.475, 19.637], [3.376, 9.714, 16.402], [2.896, 10.115, 20.076], [1.183, 0.468, 21.807], [4.909, 7.156, 18.124], [6.444, 9.562, 22.286], [3.46, 6.804, 14.623], [8.023, 9.702, 18.014], [8.167, 3.985, 18.081], [1.878, 2.924, 14.6], [6.47, 3.064, 17.533], [4.864, 9.649, 18.348], [2.689, 2.272, 10.108], [8.746, 0.869, 14.166], [1.202, 3.438, 10.632], [6.476, 9.76, 20.214], [10.164, 1.532, 12.804], [5.282, 1.804, 16.717], [1.272, 1.883, 18.331], [4.77, 5.461, 13.228], [2.539, 4.949, 14.891], [2.646, 7.024, 16.495], [9.602, 1.735, 19.37], [7.18, 2.275, 13.95], [0.267, 3.602, 16.02], [4.54, 0.405, 15.685], [6.463, 5.648, 14.778], [3.722, 2.102, 18.822], [9.876, 8.235, 17.801]]}, "structure_after_r2SCAN": {"cell_angstrom": [10.5, 10.5, 29.0], "elements": "O O Si O O O O Si O O O Si O O O Si O Si Si O O O O O O O Si O Si Si O O O Si O O Si O Si O Si O O O O Si O O Si O Si O O O O Si O O Si O O Si Si O O Si Si O Si Si O O O O Hf O O O O O O O O O Hf Hf O Hf Hf O O Hf O Hf O O O Hf O Hf Hf O O O O O O Hf Hf O O O Hf Hf O O Hf O Hf O O Hf O O O Hf O O O O Hf Hf O Hf O O O Hf O O O O Hf Hf O O In Ta O O O In O In O O O O O O In O Ta In O In", "tags": "1000100110000110010010110010011010101111100110011111001110000100111100112212111222122212111221121121212122212211121212112222122111122211211121211111111111111111111111", "positions_angstrom": [[6.254, 8.334, 9.826], [10.329, 9.98, 5.401], [3.38, 1.358, 6.104], [6.757, 5.049, 8.298], [0.956, 9.506, 9.718], [6.169, 8.656, 5.601], [4.841, 9.188, 7.783], [2.687, 9.862, 13.316], [5.383, 5.584, 10.562], [3.032, 5.545, 5.176], [8.821, 7.913, 5.477], [7.364, 7.682, 6.144], [7.902, 3.769, 6.329], [8.814, 7.384, 10.286], [10.113, 1.934, 10.597], [0.332, 0.782, 6.22], [10.494, 8.426, 7.509], [3.976, 2.161, 9.163], [10.331, 9.633, 8.599], [9.469, 2.91, 8.325], [7.503, 1.771, 9.971], [4.723, 3.605, 8.925], [4.678, 6.54, 8.409], [5.051, 1.23, 9.989], [10.488, 4.592, 6.621], [1.016, 7.548, 5.21], [8.855, 2.608, 9.782], [3.54, 8.05, 5.838], [9.413, 3.357, 6.765], [4.808, 8.087, 9.002], [3.106, 1.926, 15.979], [0.295, 0.471, 7.823], [6.558, 0.992, 12.367], [10.304, 8.426, 5.879], [2.751, 8.275, 13.692], [1.853, 0.997, 5.784], [9.648, 7.164, 14.325], [9.936, 5.535, 11.883], [2.809, 2.438, 17.478], [7.273, 5.22, 12.412], [6.213, 1.743, 10.994], [9.912, 2.078, 5.897], [6.963, 6.157, 5.841], [5.787, 3.233, 11.594], [0.948, 4.81, 9.142], [3.625, 4.202, 5.942], [1.872, 6.428, 7.342], [2.471, 9.768, 11.706], [7.818, 8.274, 9.275], [3.429, 8.258, 9.874], [5.299, 5.132, 9.014], [9.616, 8.39, 15.434], [3.558, 1.579, 7.711], [3.666, 2.724, 5.253], [0.513, 6.358, 14.576], [2.03, 8.691, 10.593], [1.536, 0.481, 13.757], [4.324, 0.111, 5.637], [2.386, 6.914, 5.858], [5.187, 4.408, 6.31], [7.48, 7.823, 7.744], [9.978, 7.117, 11.434], [4.714, 9.126, 6.182], [2.556, 3.998, 7.166], [1.05, 7.445, 11.092], [8.692, 4.497, 11.978], [5.747, 4.804, 11.898], [8.779, 9.618, 9.14], [6.7, 4.818, 6.687], [1.29, 4.928, 7.577], [8.523, 4.052, 10.441], [9.583, 7.868, 12.837], [6.62, 5.347, 23.317], [1.37, 8.101, 21.556], [1.279, 5.168, 15.952], [1.362, 5.373, 21.365], [8.461, 6.179, 14.694], [8.901, 3.218, 12.938], [2.298, 4.018, 17.532], [4.874, 8.103, 21.544], [4.873, 0.128, 21.359], [6.621, 0.097, 23.312], [5.453, 4.251, 17.528], [3.118, 5.348, 23.31], [10.123, 9.221, 21.854], [8.369, 1.384, 22.949], [3.262, 4.17, 19.815], [8.369, 6.633, 22.946], [1.162, -0.033, 19.138], [6.739, 1.413, 18.639], [2.949, 6.637, 19.144], [4.87, 1.386, 22.943], [4.869, 2.852, 21.554], [4.949, 0.354, 19.208], [8.154, 1.675, 16.165], [10.12, 7.786, 23.381], [5.268, 7.082, 15.071], [8.33, 0.175, 19.268], [6.618, 7.788, 23.368], [4.892, 5.415, 19.19], [4.87, 6.638, 22.938], [10.249, 0.342, 16.586], [6.618, 2.538, 23.378], [6.734, 3.605, 15.203], [1.366, 2.849, 21.553], [10.117, 5.344, 23.317], [8.376, 8.098, 21.556], [8.633, 10.19, 15.586], [10.115, 3.968, 21.846], [10.117, 2.536, 23.374], [6.608, 4.105, 19.772], [0.523, 6.036, 17.664], [6.683, 7.988, 18.268], [3.117, 3.969, 21.846], [10.001, 9.394, 19.717], [3.124, 7.787, 23.367], [3.277, 8.107, 17.598], [10.124, 0.095, 23.325], [9.961, 2.2, 17.114], [10.137, 4.449, 19.717], [3.118, 2.537, 23.373], [3.123, 9.22, 21.842], [8.376, 0.122, 21.368], [4.871, 5.373, 21.361], [4.111, 0.065, 13.827], [1.368, 1.384, 22.945], [3.125, 0.096, 23.31], [1.335, 8.86, 17.942], [6.614, 9.721, 15.243], [8.362, 6.775, 17.951], [8.251, 5.142, 19.219], [6.62, 3.969, 21.848], [8.367, 2.844, 21.554], [1.367, 6.635, 22.945], [6.6, 6.589, 19.669], [1.229, 2.996, 12.575], [8.368, 5.372, 21.364], [1.593, 5.17, 19.223], [3.353, 9.409, 16.082], [3.132, 9.79, 19.543], [1.366, 0.126, 21.364], [5.028, 6.989, 17.802], [6.627, 9.221, 21.843], [3.548, 6.585, 14.363], [8.212, 9.405, 17.637], [8.341, 3.671, 17.697], [2.167, 2.608, 14.336], [6.623, 2.858, 17.124], [5.173, 9.579, 17.672], [2.734, 2.26, 10.128], [8.952, 0.556, 13.815], [1.219, 3.436, 10.552], [6.607, 9.443, 19.762], [10.377, 1.404, 12.637], [5.571, 1.526, 16.165], [1.489, 1.668, 18.063], [4.856, 5.306, 13.125], [2.725, 4.675, 14.626], [2.728, 6.727, 16.228], [9.78, 1.444, 19.052], [7.399, 2.078, 13.904], [0.441, 3.279, 15.709], [4.892, -0.13, 15.577], [6.565, 5.597, 14.654], [4.003, 1.891, 18.441], [10.048, 7.934, 17.502]]}, "run_times": ["melt and quench of 2 cells with the learned potential PET-MAD, 64 runs (166 atoms): 2,047 to 6,101 s each on 4 vCPUs (AMD EPYC, Intel Xeon).", "r²SCAN relaxation, 128 runs (166 atoms): 127 to 1,337 s each on 16 vCPUs (AMD EPYC, Intel Xeon).", "HSE06 single point, 4 runs (166 atoms): 655 to 1,292 s each on 16 vCPUs (AMD EPYC, Intel Xeon)."]}